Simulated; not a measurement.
{"what": "The passage of one Co atom through monolayer 1T-PtS₂ with one S vacancy in the upper face.", "series": ["Metals through monolayer 1T-PtS₂ with one S vacancy in the upper face (the metal changes)", "Co through openings in monolayer 1T-PtS₂ (the opening changes)", "Co through sheets with one chalcogen vacancy in the upper face (the sheet changes)"], "method": "Plane-wave PAW DFT in our DFT code, with a smooth cutoff about 570 eV, Gaussian smearing of 0.01 eV, a dipole correction and a search for lower electronic states at each minimum and top. Structures, and every value that names no other method, are from r²SCAN+rVV10 on Γ alone, at its own lattice constant. The values of HSE06+rVV10, rev-vdW-DF2, RPBE are single points at those structures, and not their own minima or saddles. HSE06's rVV10 has our DFT code's own fitted damping. RPBE has no dispersion. Each value under energies includes the change that r²SCAN+rVV10 gave on a Γ-centred 3×3 k-mesh. The periodic cell is neutral, with one guest, and the sheet free-standing, with no substrate, metal film or field. Energies are static, with no zero-point or thermal terms, and with collinear spin and no spin–orbit coupling.", "search": "The learned potential PET-MAD-S 1.6 proposed the structures: it dropped the atom on up to ten spots of each face (or of one, where they're alike) and put it at 16 random places in the sheet, all within 2.6 Å of the defect's middle, and relaxed 9 ways through, of which 2 had their minima relaxed in DFT. The minima and tops given here were then relaxed in r²SCAN+rVV10, with every atom free and the cell fixed, the tops by a climbing elastic band. The atom was also dropped into the widest channel in r²SCAN+rVV10 itself. The path is the lowest over all those hops, which may be joined through copies by symmetry. Hops that looked far lower than the highest weren't climbed. No path was tried on which the atom stays behind in place of one of the sheet's, so a lower route may exist.", "lab_check": "The barriers are unchecked, as we found no measured one for a metal's passage through a known opening. Against related measurements, mostly on supported sheets or bulk crystals, r²SCAN+rVV10 missed two of our marks. Taking a top under the free atom's energy plus 0.3 eV as passable, it gave 4 of 5 reported outcomes (3 of them inferred with DFT's help), but not the only one that was blocked, Au at bilayer silica. For K on graphene it gave a binding 46% (0.46 eV) stronger, and a height just over 7% lower, than those on graphite, against marks of 25% and 7%. It met our marks on 6 bond lengths in graphene's holes (1.2% off on average; 4 are EXAFS fits of N-doped carbon powders) and on adatoms' sites and magnetism (5 of 6 right, but not Co's site).", "known_errors": "The search can miss a lower path or minimum. A second one, with other random starts and twice the effort, moved 5 of 58 random cases' barriers by over 0.1 eV: one down by 0.4 eV (53%), and four up by 8 to 14%. Another learned potential led DFT to a barrier over 0.1 eV lower in 2 of 27 (by 4 to 5%), and to such a deeper minimum in 1 of 28 (by 7% of its binding). Cells about twice as large moved 10 barriers by 0.05 eV on average (1.5% of their mean, but 45% of the smallest), and their binding energies by up to 7%, though the cases that depend most on the k-mesh weren't among them. In 4 cases VASP, on the same structures, differed by up to 0.02 eV in the barrier (at most 8%) and up to 0.13 eV in the binding energy (29% of that one).", "definitions": "A minimum counts if the guest has pulled none of the sheet's atoms from its place and lies within 3.4 Å of the defect's axis, or else only where no other was found. A landing is the lowest such one that an atom dropped from that side relaxed into, which can lie within the sheet, or at which the proposed paths stopped at over 1.8 Å from the middle on that side, if the way from there has the same top. A barrier is the path's top over that landing, so it leaves out the energy to get away again afterwards. The binding energy is the free atom's and the empty sheet's, less that of the deepest minimum that counts, which needn't lie on the path. A height is over the sheet's middle plane, as that lies about the atom. The solid metal is hcp Co.", "empty_sheet": {"cell": "Pt16S31", "unstrained_lattice_constant_A": 3.524, "faces_are_alike": false, "widest_straight_channel_radius_to_the_nuclei_A": 1.98, "cell_moment_muB": {"r²SCAN+rVV10": 0.0, "HSE06+rVV10": 0.0, "rev-vdW-DF2": 0.0, "RPBE": 0.0}, "highest_filled_and_lowest_empty_level_from_the_upper_vacuum_eV": {"r²SCAN+rVV10": [-6.29, -5.02], "HSE06+rVV10": [-6.51, -4.86]}, "about": "This is the lowest form that was found from starts near the plain cut. One whose atoms have hopped to other sites could be lower.", "largest_move_as_the_opening_relaxed_A": 0.09}, "free_atom_moment_muB": {"r²SCAN+rVV10": 3.0, "HSE06+rVV10": 3.0, "rev-vdW-DF2": 3.0, "RPBE": 3.0}, "outcome": "In r²SCAN+rVV10 the cell's moment is 1 μB at the upper landing and 3 at the top, so the barrier assumes that the spin changes freely on the way.", "energies": {"barrier_from_above_eV": {"r²SCAN+rVV10": 2.05, "HSE06+rVV10": 2.25, "rev-vdW-DF2": 2.04, "RPBE": 2.09}, "barrier_from_below_eV": {"r²SCAN+rVV10": 1.53, "HSE06+rVV10": 1.93, "rev-vdW-DF2": 1.43, "RPBE": 1.68}, "binding_energy_eV": {"r²SCAN+rVV10": 4.18, "HSE06+rVV10": 3.66, "rev-vdW-DF2": 4.08, "RPBE": 3.23}, "top_over_the_free_atom_eV": {"r²SCAN+rVV10": -2.14, "HSE06+rVV10": -1.4, "rev-vdW-DF2": -2.05, "RPBE": -1.14}, "deepest_minimum_over_the_solid_metal_eV": {"r²SCAN+rVV10": 0.71}, "top_over_the_solid_metal_eV": {"r²SCAN+rVV10": 2.76}}, "agreement": {"barrier_from_above": "The 4 functionals span 0.21 eV (10% of r²SCAN+rVV10's value), and agree on the sign.", "binding_energy": "The 4 functionals span 0.95 eV (23% of r²SCAN+rVV10's value), and agree on the sign.", "top_over_the_free_atom": "The 4 functionals span 1.00 eV (47% of r²SCAN+rVV10's value), and agree on the sign."}, "rates": {"about": "log₁₀ of the passages a second of an atom at the upper landing, by Arrhenius's law with an assumed, and not calculated, attempt frequency of 10¹³ per second. It leaves out getting away on the far side, and the atom's leaving by easier ways.", "at_100_C": {"r²SCAN+rVV10": -14.7, "HSE06+rVV10": -17.4, "rev-vdW-DF2": -14.6, "RPBE": -15.2, "spread_in_decades": 2.8}, "at_400_C": {"r²SCAN+rVV10": -2.3, "HSE06+rVV10": -3.8, "rev-vdW-DF2": -2.3, "RPBE": -2.6, "spread_in_decades": 1.6}}, "landing_from_above": {"height_A": 1.26, "nearest_neighbours_A": {"Pt": [2.4, 2.4, 2.4]}, "guest_hirshfeld_moment_muB": 1.82, "guest_bader_charge_e": 0.6, "largest_move_of_a_sheet_atom_A": 0.1, "cell_moment_muB": {"r²SCAN+rVV10": 1.0, "HSE06+rVV10": 1.0, "rev-vdW-DF2": 1.0, "RPBE": 1.0}, "highest_filled_and_lowest_empty_level_from_the_upper_vacuum_eV": {"r²SCAN+rVV10": [-6.03, -4.76], "HSE06+rVV10": [-6.58, -4.67]}}, "landing_from_below": {"height_A": -2.21, "nearest_neighbours_A": {"S": [2.19, 2.3, 2.3], "Pt": [2.5]}, "guest_hirshfeld_moment_muB": 2.31, "guest_bader_charge_e": 0.85, "sheet_bonds_opened": ["Pt–S from 2.40 to 3.28 Å"], "largest_move_of_a_sheet_atom_A": 0.56, "cell_moment_muB": {"r²SCAN+rVV10": 3.0, "HSE06+rVV10": 3.0, "rev-vdW-DF2": 3.0, "RPBE": 3.0}, "highest_filled_and_lowest_empty_level_from_the_upper_vacuum_eV": {"r²SCAN+rVV10": [-5.77, -5.11], "HSE06+rVV10": [-6.17, -4.8]}}, "top_of_the_path": {"height_A": 0.42, "nearest_neighbours_A": {"Pt": [2.28, 2.34, 2.43], "S": [2.33]}, "guest_hirshfeld_moment_muB": 2.24, "guest_bader_charge_e": 0.73, "sheet_bonds_opened": ["Pt–S from 2.34 to 2.96 Å"], "largest_move_of_a_sheet_atom_A": 0.63, "cell_moment_muB": {"r²SCAN+rVV10": 3.0, "HSE06+rVV10": 1.0, "rev-vdW-DF2": 3.0, "RPBE": 3.0}, "highest_filled_and_lowest_empty_level_from_the_upper_vacuum_eV": {"r²SCAN+rVV10": [-5.77, -5.27], "HSE06+rVV10": [-6.28, -5.35]}, "energy_of_bending_the_sheet_alone_eV": 2.42}, "path": {"about": "From above to below, in r²SCAN+rVV10, without the finer mesh. Energies count from the landing from above, and the images' include the smearing's entropy.", "steps": [{"minimum_eV": 0.0, "height_A": 1.26, "nearest_neighbours_A": {"Pt": [2.4, 2.4, 2.4]}}, {"hop": "climbed", "top_eV": 2.04, "images_height_A": [1.26, 0.42, -0.17, -0.63, -1.08, -0.73, -0.79, -0.65], "images_eV": [0.0, 2.04, 1.73, 1.22, 1.88, 1.33, 1.21, 1.03], "images_cell_moment_muB": [1.0, 3.0, 3.0, 3.0, 3.0, 3.0, 3.0, 3.0], "its_dips_relaxed": [{"minimum_eV": 1.15, "height_A": -0.28, "nearest_neighbours_A": {"S": [2.21, 2.21], "Pt": [2.47, 2.69, 2.69]}}]}, {"minimum_eV": 1.03, "height_A": -0.65, "nearest_neighbours_A": {"S": [2.21, 2.21, 2.27], "Pt": [2.48]}}, {"hop": "climbed", "top_eV": 1.13, "images_height_A": [-0.65, -0.82, -1.7, -1.56, -1.53], "images_eV": [1.03, 1.05, 1.13, 0.88, 0.79], "images_cell_moment_muB": [3.0, 3.0, 3.0, 3.0, 3.0]}, {"minimum_eV": 0.79, "height_A": -1.53, "nearest_neighbours_A": {"S": [2.25, 2.26, 2.26], "Pt": [2.41]}}, {"hop": "climbed", "top_eV": 0.9, "images_height_A": [-1.53, -1.73, -1.92, -2.07, -2.21], "images_eV": [0.79, 0.9, 0.83, 0.64, 0.52], "images_cell_moment_muB": [3.0, 3.0, 3.0, 3.0, 3.0]}, {"minimum_eV": 0.52, "height_A": -2.21, "nearest_neighbours_A": {"S": [2.19, 2.3, 2.3], "Pt": [2.5]}}], "crosses_this_far_from_the_axis_A": 0.7, "higher_paths_tops_eV": [2.15]}, "structures": {"about": "Cartesian positions in Å, from r²SCAN+rVV10, of the guest and of 24 of the sheet's atoms about its way.", "cell": [[14.094, 0.0, 0.0], [-7.047, 12.206, 0.0], [0.0, 0.0, 16.0]], "empty": ["Pt -1.71 0.99 -0.07", "S -1.75 -1.01 -1.29", "Pt -3.51 4.05 0.02", "S -1.72 3.00 1.23", "S -3.53 2.04 -1.23", "Pt 0.00 -1.98 -0.07", "S 1.73 -2.99 1.23", "S 0.00 -4.08 -1.23", "Pt 1.71 0.99 -0.07", "S 3.46 -0.01 1.23", "S 1.75 -1.01 -1.29", "Pt 0.00 4.06 -0.02", "S 1.72 3.00 1.23", "S 0.00 2.02 -1.29", "S -1.77 5.08 -1.25", "Pt 3.51 -2.03 -0.02", "Pt 3.51 4.05 0.02", "S 3.53 2.04 -1.23", "S 1.77 5.08 -1.25", "Pt -5.26 1.01 0.02", "S -3.46 -0.01 1.23", "S -5.28 -1.01 -1.25", "Pt -3.51 -2.03 -0.02", "S -1.73 -2.99 1.23"], "landing_from_above": ["Co 0.00 0.00 1.24", "Pt -1.76 1.02 -0.04", "S -1.75 -1.01 -1.25", "Pt -3.52 4.07 0.01", "S -1.75 3.03 1.24", "S -3.60 2.08 -1.29", "Pt 0.00 -2.04 -0.04", "S 1.75 -3.03 1.24", "S 0.00 -4.16 -1.29", "Pt 1.76 1.02 -0.04", "S 3.49 0.00 1.24", "S 1.75 -1.01 -1.25", "Pt 0.00 4.06 0.00", "S 1.75 3.03 1.24", "S 0.00 2.02 -1.25", "S -1.77 5.08 -1.24", "Pt 3.52 -2.03 0.00", "Pt 3.52 4.07 0.01", "S 3.60 2.08 -1.29", "S 1.77 5.08 -1.24", "Pt -5.28 1.02 0.01", "S -3.49 0.00 1.24", "S -5.28 -1.01 -1.24", "Pt -3.52 -2.03 0.00", "S -1.75 -3.03 1.24"], "landing_from_below": ["Co -2.01 1.17 -2.09", "Pt -1.63 0.94 0.38", "S -1.72 -0.91 -1.13", "Pt -3.54 4.06 -0.07", "S -1.80 3.06 1.29", "S -3.87 2.24 -1.63", "Pt 0.07 -2.00 -0.05", "S 1.76 -3.02 1.23", "S 0.01 -4.14 -1.26", "Pt 1.77 0.94 -0.05", "S 3.50 -0.02 1.24", "S 1.80 -1.03 -1.26", "Pt -0.02 4.05 0.02", "S 1.73 2.98 1.25", "S -0.07 1.94 -1.13", "S -1.75 5.08 -1.27", "Pt 3.55 -2.05 0.00", "Pt 3.50 4.05 0.03", "S 3.58 2.06 -1.25", "S 1.76 5.07 -1.23", "Pt -5.28 1.03 -0.07", "S -3.55 0.03 1.29", "S -5.27 -1.03 -1.27", "Pt -3.52 -2.00 0.01", "S -1.71 -2.99 1.25"], "top_of_the_path": ["Co -0.16 0.37 0.42", "Pt -2.32 1.03 0.10", "S -1.90 -0.99 -1.17", "Pt -3.57 4.14 -0.05", "S -1.89 3.05 1.26", "S -3.70 2.23 -1.46", "Pt 0.00 -2.00 -0.08", "S 1.74 -2.98 1.19", "S -0.03 -4.15 -1.30", "Pt 2.01 1.05 -0.11", "S 3.63 0.00 1.21", "S 1.81 -1.01 -1.29", "Pt -0.02 3.99 0.01", "S 1.82 3.01 1.24", "S 0.15 1.97 -1.25", "S -1.75 5.07 -1.25", "Pt 3.56 -2.03 -0.02", "Pt 3.57 4.07 -0.01", "S 3.77 2.14 -1.36", "S 1.75 5.04 -1.22", "Pt -5.24 1.02 0.02", "S -3.67 -0.14 1.47", "S -5.27 -1.05 -1.19", "Pt -3.57 -2.09 0.12", "S -1.71 -3.03 1.27"]}, "run_times": ["relaxation with r²SCAN+rVV10 in our DFT code (3 atoms): 8 s on 8 vCPUs (AMD EPYC).", "starting structures, relaxed by the learned potential PET-MAD-S 1.6 (47 atoms): 30 s on 4 vCPUs (AMD EPYC).", "r²SCAN+rVV10 relaxations in our DFT code, with searches for lower electronic states, 25 runs (47 to 48 atoms): 68 to 800 s each on 16 vCPUs (AMD EPYC).", "a search for resting places and paths, by the learned potential PET-MAD-S 1.6 (48 atoms): 1,153 s on 8 vCPUs (AMD EPYC).", "r²SCAN+rVV10 climbing elastic band in our DFT code, with a search for lower electronic states at its top, 5 runs (48 atoms): 645 to 2,456 s each on 16 vCPUs (AMD EPYC).", "single points in our DFT code, with searches for lower electronic states, by r²SCAN+rVV10, rev-vdW-DF2, RPBE, 5 runs (1 to 48 atoms): 293 to 788 s each on 16 vCPUs (AMD EPYC).", "HSE06+rVV10 single point in our DFT code, started from r²SCAN+rVV10's, with searches for lower electronic states, 5 runs (1 to 48 atoms): 22 to 98 s each on one H200.", "single points in our DFT code, with searches for lower electronic states, by r²SCAN+rVV10 (47 atoms): 149 s on 16 vCPUs (AMD EPYC).", "r²SCAN+rVV10 relaxation of the solid metal in our DFT code (2 atoms): 17 s on 8 vCPUs (AMD EPYC)."]}